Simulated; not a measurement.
{"formula": "BiCu3O2(SeO3)2I", "space_group": "Pmmn", "property": "phonon spectrum", "method": {"name": "harmonic phonons by finite displacements in r²SCAN+rVV10", "program": "The DFT code for the forces and phonopy 4.13 for the interpolation, with our own scripts for the force constants and sums", "known_error": "In our tests of r²SCAN on magnetic insulators, mostly with a U, the highest optical frequency at Γ, without any longitudinal shift, was typically 1% from the measured one and at worst 35% (17 crystals), and the entropy, which lacks the spins' part, up to 22% too low (4)."}, "notes": ["The force constants are from frozen waves at 8 distinct wavevectors, on a superlattice that is at least 12 Å across.", "The LO–TO splitting is from Born charges and ε∞ found by perturbation theory with PBEsol+U, on the crystal as relaxed in PBEsol+U, with a U of 7 eV on Cu, so the longitudinal modes and the highest frequency are less sure than the rest.", "The sums over the modes are given whether or not the crystal survives to each temperature, and leave out anharmonicity, thermal expansion and the spins' part.", "An instability between the calculated wavevectors could be missed, as could a weak one to a uniform strain.", "The Debye temperature is that of a Debye spectrum with the same mean frequency, and can lie far from the usual one, which rests on the sound waves.", "The dispersion's lines are in the reciprocal axes of the conventional cell, and run from Γ up to the wave that doubles the primitive cell. A point with * is interpolated, which is least sure for the lowest branches, and can make a real mode imaginary. At ζ = 0 the longitudinal modes have their shift for that direction.", "Wavevectors q are in the reciprocal axes of the conventional cell.", "The vibrations are calculated without spin–orbit coupling, which can shift them with such heavy atoms.", "The remaining notes are on the crystal's structure and ground state.", "Without a U, the gap in r²SCAN+rVV10 of a compound with moments on an open d shell can be several times too narrow.", "r²SCAN+rVV10 can choose the wrong magnetic order, or give one to a crystal that really has none."], "caution": "Some of these results are doubtful; see the notes after them.", "values": {"has_imaginary_modes": false, "highest_frequency_cm-1": 826, "optical_frequencies_at_gamma_cm-1": [56, 58, 66, 68, 70, 72, 72, 72, 73, 74, 74, 77, 82, 86, 86, 103, 108, 109, 110, 117, 122, 124, 125, 126, 140, 142, 143, 156, 159, 159, 168, 170, 180, 182, 189, 193, 193, 218, 227, 239, 265, 273, 283, 285, 287, 290, 298, 310, 310, 314, 323, 348, 370, 383, 383, 386, 408, 417, 420, 421, 446, 447, 456, 459, 473, 485, 502, 511, 516, 516, 522, 525, 530, 552, 567, 654, 661, 677, 686, 690, 697, 736, 760, 790, 794, 818, 826], "frequencies_at_zone_boundary_cm-1": {"q = (0, 0, 1/2)": [24, 30, 52, 56, 58, 62, 64, 68, 69, 70, 72, 74, 74, 75, 80, 82, 95, 96, 104, 108, 110, 111, 118, 120, 127, 130, 135, 138, 143, 150, 152, 152, 155, 165, 170, 183, 185, 189, 192, 200, 218, 228, 249, 259, 260, 264, 271, 280, 289, 306, 309, 324, 328, 332, 360, 364, 370, 384, 391, 401, 404, 410, 417, 446, 456, 461, 464, 473, 484, 515, 516, 517, 517, 527, 530, 546, 551, 568, 657, 658, 680, 683, 690, 697, 742, 765, 791, 792, 819, 822], "q = (0, 1/2, 0)": [37, 37, 37, 37, 62, 62, 65, 65, 70, 70, 74, 74, 85, 85, 87, 87, 92, 92, 100, 100, 108, 108, 122, 122, 126, 126, 129, 129, 146, 146, 149, 149, 165, 165, 176, 176, 190, 190, 190, 190, 219, 219, 256, 256, 284, 284, 285, 285, 304, 304, 306, 306, 312, 312, 364, 364, 375, 375, 404, 404, 415, 415, 429, 429, 463, 463, 471, 471, 482, 482, 524, 524, 524, 524, 532, 532, 555, 555, 657, 657, 682, 682, 717, 717, 740, 740, 801, 801, 820, 820], "q = (1/2, 1/2, 1/2)": [38, 38, 62, 62, 68, 68, 68, 68, 71, 71, 72, 72, 82, 82, 90, 90, 99, 99, 100, 100, 104, 104, 118, 118, 131, 131, 135, 135, 142, 142, 145, 145, 158, 158, 166, 166, 183, 183, 210, 210, 228, 228, 244, 244, 258, 258, 293, 293, 297, 297, 309, 309, 317, 317, 363, 363, 391, 391, 393, 393, 412, 412, 430, 430, 470, 470, 479, 479, 497, 497, 508, 508, 524, 524, 528, 528, 548, 548, 658, 658, 696, 696, 712, 712, 742, 742, 798, 798, 816, 816], "q = (0, 1/2, 1/2)": [43, 43, 45, 45, 61, 61, 63, 63, 69, 69, 72, 72, 78, 78, 90, 90, 102, 102, 111, 111, 112, 112, 114, 114, 128, 128, 138, 138, 140, 140, 144, 144, 159, 159, 177, 177, 188, 188, 195, 195, 219, 219, 257, 257, 261, 261, 288, 288, 297, 297, 308, 308, 330, 330, 367, 367, 376, 376, 390, 390, 412, 412, 425, 425, 463, 463, 465, 465, 494, 494, 524, 524, 528, 528, 536, 536, 553, 553, 658, 658, 681, 681, 720, 720, 730, 730, 801, 801, 816, 816], "q = (1/2, 1/2, 0)": [46, 46, 56, 56, 63, 63, 68, 68, 70, 70, 72, 72, 80, 80, 93, 93, 98, 98, 100, 100, 104, 104, 121, 121, 129, 129, 130, 130, 139, 139, 146, 146, 154, 154, 172, 172, 186, 186, 214, 214, 225, 225, 248, 248, 257, 257, 289, 289, 293, 293, 313, 313, 320, 320, 362, 362, 388, 388, 398, 398, 418, 418, 434, 434, 469, 469, 475, 475, 489, 489, 507, 507, 525, 525, 526, 526, 550, 550, 660, 660, 694, 694, 713, 713, 744, 744, 799, 799, 816, 816], "q = (1/2, 0, 0)": [48, 48, 57, 57, 62, 62, 69, 69, 72, 72, 75, 75, 82, 82, 91, 91, 94, 94, 97, 97, 106, 106, 120, 120, 122, 122, 130, 130, 139, 139, 152, 152, 159, 159, 178, 178, 184, 184, 203, 203, 233, 233, 247, 247, 256, 256, 282, 282, 305, 305, 313, 313, 321, 321, 362, 362, 384, 384, 398, 398, 418, 418, 436, 436, 465, 465, 474, 474, 494, 494, 502, 502, 522, 522, 533, 533, 549, 549, 657, 657, 705, 705, 708, 708, 744, 744, 794, 794, 820, 820], "q = (1/2, 0, 1/2)": [50, 50, 55, 55, 64, 64, 67, 67, 71, 71, 72, 72, 79, 79, 91, 91, 96, 96, 101, 101, 108, 108, 111, 111, 133, 133, 135, 135, 139, 139, 151, 151, 159, 159, 174, 174, 182, 182, 197, 197, 231, 231, 252, 252, 252, 252, 284, 284, 310, 310, 310, 310, 315, 315, 364, 364, 386, 386, 390, 390, 412, 412, 432, 432, 468, 468, 483, 483, 496, 496, 502, 502, 524, 524, 533, 533, 548, 548, 656, 656, 705, 705, 708, 708, 739, 739, 793, 793, 820, 820]}, "dispersion_cm-1": {"(ζ, 0, 0)": {"ζ = 0": [0, 0, 0, 56, 58, 66, 67, 70, 72, 72, 72, 73, 74, 77, 81, 83, 86, 89, 103, 108, 109, 110, 117, 122, 124, 125, 128, 140, 142, 143, 156, 159, 162, 168, 170, 182, 188, 193, 193, 210, 218, 227, 239, 265, 273, 283, 285, 287, 290, 298, 310, 310, 318, 323, 348, 370, 383, 383, 386, 409, 417, 419, 421, 446, 447, 456, 459, 473, 485, 502, 511, 516, 516, 521, 525, 552, 554, 567, 661, 677, 686, 690, 697, 713, 736, 760, 790, 794, 818, 826], "ζ = 1/4*": [20, 29, 53, 60, 64, 65, 68, 70, 71, 72, 73, 78, 78, 80, 83, 84, 87, 92, 95, 101, 105, 108, 118, 123, 125, 128, 130, 134, 140, 147, 147, 157, 159, 161, 181, 183, 186, 189, 190, 207, 227, 228, 241, 256, 268, 270, 275, 291, 300, 305, 308, 312, 320, 320, 352, 375, 376, 384, 391, 410, 414, 417, 428, 443, 455, 460, 464, 483, 483, 497, 508, 509, 521, 522, 524, 547, 550, 560, 664, 670, 678, 700, 703, 724, 730, 756, 792, 794, 818, 824], "ζ = 1/2": [48, 48, 57, 57, 62, 62, 69, 69, 72, 72, 75, 75, 82, 82, 91, 91, 94, 94, 97, 97, 106, 106, 120, 120, 122, 122, 130, 130, 139, 139, 152, 152, 159, 159, 178, 178, 184, 184, 203, 203, 233, 233, 247, 247, 256, 256, 282, 282, 305, 305, 313, 313, 321, 321, 362, 362, 384, 384, 398, 398, 418, 418, 436, 436, 465, 465, 474, 474, 494, 494, 502, 502, 522, 522, 533, 533, 549, 549, 657, 657, 705, 705, 708, 708, 744, 744, 794, 794, 820, 820]}, "(0, ζ, 0)": {"ζ = 0": [0, 0, 0, 56, 58, 67, 68, 70, 72, 72, 72, 73, 74, 74, 81, 85, 86, 86, 103, 108, 110, 111, 122, 124, 125, 126, 132, 140, 142, 143, 156, 159, 159, 168, 170, 180, 188, 189, 193, 193, 218, 227, 247, 265, 273, 283, 285, 287, 292, 298, 310, 310, 314, 323, 348, 370, 383, 383, 386, 408, 417, 419, 421, 447, 454, 456, 459, 473, 499, 502, 511, 516, 516, 525, 529, 530, 552, 567, 654, 661, 677, 686, 697, 724, 736, 760, 790, 803, 818, 826], "ζ = 1/4*": [18, 19, 37, 50, 55, 60, 66, 70, 72, 72, 73, 74, 81, 82, 84, 86, 86, 90, 100, 103, 108, 113, 121, 124, 127, 127, 128, 135, 143, 143, 152, 156, 162, 166, 172, 179, 189, 189, 191, 192, 219, 222, 253, 257, 277, 283, 285, 293, 295, 296, 310, 310, 313, 317, 353, 371, 374, 380, 394, 410, 413, 419, 422, 438, 458, 463, 465, 470, 488, 494, 519, 520, 522, 526, 528, 531, 551, 563, 655, 659, 678, 685, 703, 728, 731, 753, 794, 803, 817, 824], "ζ = 1/2": [37, 37, 37, 37, 62, 62, 65, 65, 70, 70, 74, 74, 85, 85, 87, 87, 92, 92, 100, 100, 108, 108, 122, 122, 126, 126, 129, 129, 146, 146, 149, 149, 165, 165, 176, 176, 190, 190, 190, 190, 219, 219, 256, 256, 284, 284, 285, 285, 304, 304, 306, 306, 312, 312, 364, 364, 375, 375, 404, 404, 415, 415, 429, 429, 463, 463, 471, 471, 482, 482, 524, 524, 524, 524, 532, 532, 555, 555, 657, 657, 682, 682, 717, 717, 740, 740, 801, 801, 820, 820]}, "(0, 0, ζ)": {"ζ = 0": [0, 0, 0, 56, 58, 66, 67, 70, 72, 72, 72, 73, 74, 77, 81, 81, 86, 86, 103, 109, 110, 112, 117, 122, 124, 125, 126, 142, 142, 143, 157, 159, 159, 168, 170, 180, 182, 189, 193, 197, 218, 227, 239, 269, 273, 283, 285, 287, 290, 298, 310, 310, 314, 326, 348, 370, 383, 383, 386, 408, 419, 420, 421, 446, 447, 456, 459, 473, 485, 511, 516, 516, 518, 521, 530, 543, 552, 568, 654, 661, 677, 686, 690, 697, 736, 777, 790, 794, 818, 826], "ζ = 1/4*": [17, 23, 39, 54, 57, 59, 67, 70, 71, 71, 72, 74, 75, 78, 80, 82, 88, 94, 106, 108, 111, 111, 116, 118, 125, 130, 130, 139, 141, 147, 156, 156, 157, 167, 170, 182, 184, 190, 193, 195, 217, 227, 243, 269, 270, 270, 270, 284, 290, 302, 309, 321, 324, 325, 351, 370, 377, 383, 386, 406, 410, 416, 419, 446, 456, 457, 460, 473, 485, 511, 516, 517, 518, 524, 530, 544, 552, 568, 655, 660, 678, 685, 690, 697, 739, 771, 790, 793, 819, 824], "ζ = 1/2": [24, 30, 52, 56, 58, 62, 64, 68, 69, 70, 72, 74, 74, 75, 80, 82, 95, 96, 104, 108, 110, 111, 118, 120, 127, 130, 135, 138, 143, 150, 152, 152, 155, 165, 170, 183, 185, 189, 192, 200, 218, 228, 249, 259, 260, 264, 271, 280, 289, 306, 309, 324, 328, 332, 360, 364, 370, 384, 391, 401, 404, 410, 417, 446, 456, 461, 464, 473, 484, 515, 516, 517, 517, 527, 530, 546, 551, 568, 657, 658, 680, 683, 690, 697, 742, 765, 791, 792, 819, 822]}}, "density_of_states": {"bin_width_cm-1": 50, "percent_of_modes": [3, 18, 14, 9, 4, 7, 5, 6, 5, 6, 8, 1, 0, 4, 4, 2, 2]}, "mean_frequency_cm-1": 314, "mean_frequency_by_element_cm-1": {"Bi": 97, "Cu": 198, "Se": 256, "I": 72, "O": 430}, "debye_temperature_of_the_mean_frequency_K": 603, "widest_gap_cm-1": 86, "branch_groups": [{"branches": 54, "range_cm-1": [0, 332], "kinetic_energy_percent": {"Cu": 30, "O": 30, "Se": 18, "I": 11, "Bi": 11}}, {"branches": 24, "range_cm-1": [348, 568], "kinetic_energy_percent": {"O": 90}}, {"branches": 8, "range_cm-1": [654, 777], "kinetic_energy_percent": {"O": 84, "Se": 15}}, {"branches": 2, "range_cm-1": [790, 803], "kinetic_energy_percent": {"O": 90}}, {"branches": 2, "range_cm-1": [816, 826], "kinetic_energy_percent": {"O": 90, "Se": 10}}], "zero_point_energy_meV_per_atom": 58.4, "vibrational_free_energy_meV_per_atom": {"50 K": 58, "100 K": 55, "200 K": 41, "298 K": 19, "600 K": -86, "1000 K": -282}, "vibrational_entropy_J_per_K_mol_atoms": {"50 K": 3.1, "100 K": 8.6, "200 K": 18.0, "298 K": 25.3, "600 K": 40.6, "1000 K": 52.8}, "isochoric_heat_capacity_J_per_K_mol_atoms": {"50 K": 5.5, "100 K": 10.5, "200 K": 16.6, "298 K": 19.9, "600 K": 23.3, "1000 K": 24.3}, "isochoric_specific_heat_at_298_K_J_per_g_K": 0.367, "mean_on_site_force_constant_N_per_m": {"Bi": 159, "Cu": 200, "Se": 517, "I": 43, "O": 216}, "rms_displacement_along_one_axis_at_298_K_Å": {"Bi": 0.087, "Cu": 0.101, "Se": 0.093, "I": 0.118, "O": 0.116}, "rms_displacement_along_one_axis_at_0_K_Å": {"Bi": 0.032, "Cu": 0.045, "Se": 0.039, "I": 0.044, "O": 0.062}, "rms_displacement_by_axis_at_298_K_Å": {"Bi": {"a": 0.086, "b": 0.084, "c": 0.09}, "Cu": {"a": 0.107, "b": 0.1, "c": 0.098}, "Se": {"a": 0.097, "b": 0.094, "c": 0.088}, "I": {"a": 0.118, "b": 0.116, "c": 0.12}, "O": {"a": 0.123, "b": 0.115, "c": 0.108}}}, "structure": {"origin_choice": 2, "cell": {"a": 6.362, "b": 9.709, "c": 7.303}, "sites": [["Bi", "2a", 0.25, 0.25, 0.2436], ["Cu", "2a", 0.25, 0.25, 0.7948], ["Cu", "4c", 0, 0, 0], ["Se", "4e", 0.25, 0.5554, 0.6119], ["I", "2b", 0.25, 0.75, 0.166], ["O", "4e", 0.25, 0.1138, 0.9918], ["O", "4e", 0.25, 0.1176, 0.5915], ["O", "8g", 0.0404, 0.5833, 0.7558]], "relaxed_in": "r²SCAN+rVV10", "starting_structure": "a calculated one from the Materials Project"}, "ground_state": {"method": "r²SCAN+rVV10", "program": "dft", "energy_above_hull_meV_per_atom": 0, "magnetic_order": "ferromagnetic", "kind_of_order_is_decided_in_this_method": false}, "notes_on_the_results": {"notes": ["The optical frequencies at Γ are without the shift of the longitudinal modes, which takes none above the highest.", "The zone's boundary is listed only where a wave doubles the cell. The softest mode there has 25% of its kinetic energy on Cu, 23% on I, 20% on Se, 17% on Bi and 16% on O, and moves the atoms mostly along a.", "The displacements are rough, since they rest on long waves that slide layers, chains or molecules past one another.", "The forces are those of its calculated ferromagnetic order at 0 K.", "The remaining notes are on the crystal's structure and ground state.", "The magnetic order is undecided, since the lowest states are too close to rank with confidence.", "The gap depends on the order: in r²SCAN+rVV10 and on the same k-points, another state, with opposed spins and no net moment, has a gap that is 0.09 eV wider.", "The ground state's band edges weren't searched for again with spin–orbit coupling, so its gap with that may be too wide."]}, "run_times": {"this_property": ["r²SCAN+rVV10 single point, 122 runs (spin-polarised): from 60 s (30 atoms, 192 k-points) to 22 min (60 atoms, 96 k-points) on 16 vCPUs, summing to 14 h.", "PBEsol+U single point, 2 runs (30 atoms, 24 k-points, spin-polarised): 34 to 44 s each on 4 vCPUs (Intel Xeon).", "PBEsol+U single point (30 atoms, 128 k-points, spin-polarised): 34 s on 16 vCPUs (Intel Xeon).", "PBEsol+U search for the lowest filling of the orbitals (30 atoms, 8 k-points, spin-polarised, light settings): 4.5 min on 4 vCPUs (Intel Xeon).", "PBEsol+U relaxation, 2 runs (30 atoms, spin-polarised): 22 s (90 k-points, 2 steps) and 35 s (54 k-points, 8 steps) on 16 vCPUs (AMD EPYC).", "PBEsol+U single point with band energies, 3 runs (30 atoms, 90 k-points, spin-polarised): from 30 s (bands at 7 k-points) to 41 s (bands at 74 k-points) on 16 vCPUs (Intel Xeon), summing to 1.8 min.", "PBEsol+U DFPT permittivity and Born charges with their ground state (30 atoms, 72 k-points, further k-points of its own for the field's response, spin-polarised): 3.5 min on 16 vCPUs (Intel Xeon).", "phonopy, phonon spectrum and thermal properties from given force constants (30 atoms): 6 s on 4 vCPUs (AMD EPYC).", "phonopy, phonon density of states from given force constants (30 atoms): 3 s on 4 vCPUs (AMD EPYC).", "phonopy, phonon dispersion from given force constants (30 atoms): 2 s on 4 vCPUs (AMD EPYC).", "Together these used 224 vCPU-hours."]}}